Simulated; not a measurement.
{"title": "Diffusion of In through Nb₂N, by Nb vacancies", "series": ["Guests in Nb₂N, on the Nb site", "In in conducting nitrides, on a metal's site"], "method": "Plane-wave PAW DFT in our DFT code, in a neutral periodic cell of the ideal crystal, of fixed size, at 0 K, with no zero-point energy or spin–orbit coupling. The learned potentials PET-MAD-S 1.6 and PET-OMat-S 1.0 proposed starting structures, and give none of the values. r²SCAN relaxed them with quicker settings: a 2×2×2 k-mesh, a smearing of 0.2 eV, coarser grids, larger cores for a host's late metals, and plane waves that fade out around 390 eV. r²SCAN's energies are single points at those structures, on a 6×6×6 mesh (interpolated from a coarser one) with that cutoff at 510 eV and a search for lower electronic and magnetic states, and are extrapolated from a smearing of 0.1 eV to none. PBEsol, RPBE and optB86b-vdW gave single points on the coarse mesh, with spin only where r²SCAN has moments and with those structures stretched to each one's own lattice, and take r²SCAN's correction for the mesh.", "search": "As the barrier was high, each potential led a search of its own. In the one that is kept, the potential found 45 forms and tried 268 paths between them. Over both, r²SCAN made 48 relaxations, screened the saddles that could matter by single points, and made 56 climbing-image elastic bands, from bent starts. No saddle's vibrations were calculated. The search allows one vacancy, within 5.5 Å of the guest, and at most one host atom on a wrong site, so it leaves out clusters of vacancies. This is diffusion through the perfect lattice, while in a real film grain boundaries are often much faster.", "definitions": "The migration barrier is the highest saddle of the lowest path found on which the guest can travel without end, over the defect's lowest form. The pair has to travel as a whole, so the vacancy must also get round the guest, or leave it and come back. A binding energy is positive where the two attract. The activation energies are the highest saddle over the lone guest on its site, with and without the cost of making the vacancy, and hold at low temperature while few guests are paired. But where a vacancy costs less than the binding energy, most guests on these sites are paired in equilibrium, so the one with equilibrium vacancies counts from the pair, and equals the migration barrier. Clusters aren't allowed for. A guest that prefers another sort of site has to pay that difference too. A removed host atom goes to a reservoir at either of two limits. Each is where the host meets that pure element (body-centred cubic Nb; N₂ gas) or, if that comes first, where the other element's vacancies cost nothing. Each method has its own limits, which are named as in r²SCAN. These are outer bounds, which ignore antisites, the host's other compounds and any that the guest would form. A relaxation volume is by how much the defect would swell the crystal at a fixed shape (which the bulk modulus also assumes), and directions are on the conventional cell's three axes.", "known_errors": "Against measurements, the main method's activation energies with equilibrium vacancies, taken at a pure element's chemical potential or midway between the two and not at these records' narrower limits, were 51% off on average (2.25 eV, and at worst 101% too high, for Mo in MoSi₂) for 10 cases in TiC, ZrC, NbC, NiAl, MoSi₂, TiSi₂, CoSi₂ and TiN, and 9 were too high. That misses our mark for the values. The other functionals erred alike. The cell's size and the search's limits explain a part. The rest, which wasn't tested, is probably that real samples are off stoichiometry, and diffuse by clusters of defects or along boundaries. So diffusion in a real film may be many decades faster. The barrier wasn't checked apart from the other terms. In tests, a final mesh 1.6 times as dense moved 9 barriers by 0.01 eV on average (0.4% of their size, and 0.03 eV at most), and 21 vacancies' formation energies by 0.03 eV on average (1.4% of their size, and 0.13 eV at most). Cells of twice the size moved 14 barriers by 0.09 eV on average (3.0% of their size, and 0.39 eV at most), and 12 vacancies' formation energies by 0.07 eV on average (2.3% of their size, and 0.29 eV at most). VASP in our DFT code's place moved 7 barriers by 0.01 eV on average (0.3% of their size, and 0.02 eV at most), and 4 vacancies' formation energies by 0.01 eV on average (0.3% of their size, and 0.02 eV at most). The search can miss a lower path or form. Of 53 routes that a test searched again, twice as hard and with other potentials, 4 ended with a saddle or a resting form over 0.1 eV lower, and 2 with one that much higher, by up to 23% of the barrier. Binding energies are less sure in proportion. The denser mesh moved 7 of them by 0.03 eV on average (9% of their size, and 0.06 eV at most), and the larger cells moved 10 by 0.04 eV (10%, and 0.14 eV at most).", "doubts": ["Some of these results are doubtful; see the notes after them."], "host": {"name": "Nb₂N", "structure": "ε-Fe₂N type, a hexagonal metal with half its octahedral holes filled", "space_group": "P-31m (162)", "r²SCAN lattice constants, Å": [5.304, 5.304, 4.977], "r²SCAN bulk modulus, GPa": 270, "supercell": "108 sites, at least 11.72 Å from their images", "formation energy, eV per atom": {"r²SCAN": -1.05, "PBEsol": -1.07, "RPBE": -0.81, "optB86b-vdW": -1.05}, "r²SCAN mean Bader charges, e": {"Nb": 0.89, "N": -1.78}, "r²SCAN chemical potentials, in eV from the pure elements'": {"Nb-rich": {"Nb": 0.0, "N": -3.15}, "N-rich": {"Nb": -1.58, "N": 0.0}}}, "values": {"migration barrier, eV": {"r²SCAN": 3.55, "PBEsol": 3.66, "RPBE": 3.38, "optB86b-vdW": 3.55}, "vacancy's formation energy, eV": {"against pure Nb": {"r²SCAN": 2.93, "PBEsol": 3.18, "RPBE": 2.66, "optB86b-vdW": 3.1}, "Nb-rich": {"r²SCAN": 2.93, "PBEsol": 3.18, "RPBE": 2.66, "optB86b-vdW": 3.1}, "N-rich": {"r²SCAN": 1.35, "PBEsol": 1.58, "RPBE": 1.44, "optB86b-vdW": 1.52}}, "activation energy with equilibrium vacancies, eV": {"Nb-rich": {"r²SCAN": 5.72, "PBEsol": 5.99, "RPBE": 5.32, "optB86b-vdW": 5.79}, "N-rich": {"r²SCAN": 4.15, "PBEsol": 4.39, "RPBE": 4.1, "optB86b-vdW": 4.21}}, "binding energy of the lowest pair, eV": {"r²SCAN": 0.76, "PBEsol": 0.85, "RPBE": 0.72, "optB86b-vdW": 0.86}, "activation energy at a fixed concentration of vacancies, eV": {"r²SCAN": 2.79, "PBEsol": 2.81, "RPBE": 2.66, "optB86b-vdW": 2.69}, "r²SCAN binding energy of a pair 5.3 Å apart, partly with the quicker settings, eV": 0.02, "the path's highest hop that moves the guest": {"in which": "an atom of Nb moves 3.29 Å and the guest moves 2.18 Å", "its top over the lowest pair, eV": {"r²SCAN": 2.76, "PBEsol": 2.81, "RPBE": 2.7, "optB86b-vdW": 2.73}}, "directions": "That barrier is for travel within the (0 0 1) plane or any equivalent. A vacancy that goes further than 5.5 Å from the guest wasn't tried, and might open more directions at that barrier.", "migration barrier in all three dimensions (an upper bound), eV": {"r²SCAN": 3.59, "PBEsol": 3.69, "RPBE": 3.38, "optB86b-vdW": 3.58}, "agreement": "r²SCAN, PBEsol, RPBE and optB86b-vdW put the migration barrier from 3.38 to 3.66 eV, a spread of 8% of r²SCAN's value."}, "rates": {"about": "Each is log₁₀ of a rate in s⁻¹, as ν exp(−E/kT) with that functional's energy. ν is 4.2 THz, the frequency in a sine-shaped well of the limiting hop's r²SCAN height, length and mass. That leaves out the entropy and the number of equivalent hops, which can add two or more decades, and an error of 0.1 eV is 0.75 decades at 400 °C.", "one pair's passages over the highest saddle": {"100 °C": {"r²SCAN": -35.4, "PBEsol": -36.8, "RPBE": -33.0, "optB86b-vdW": -35.3}, "400 °C": {"r²SCAN": -14.0, "PBEsol": -14.8, "RPBE": -12.7, "optB86b-vdW": -13.9}, "800 °C": {"r²SCAN": -4.1, "PBEsol": -4.6, "RPBE": -3.3, "optB86b-vdW": -4.0}}}, "the lowest form, in r²SCAN": {"form": "The guest is on a site of Nb, 0.52 Å from its centre. Empty or shared sites: N (1.8 Å from the guest), Nb (2.6 Å from the guest). An atom of N (3.9 Å from the guest) lies off the sites, 2.13 Å from an atom of Nb.", "guest's nearest atoms' distances, Å": {"N": [2.47, 2.65], "Nb": [2.84, 2.87, 2.93, 2.98, 2.99, 2.99, 3.19]}, "guest's Bader charge, e": -0.07, "guest's Bader volume, Å³": 21.1, "guest's moment, μB": 0.0, "relaxation volume, Å³": 0.1, "atoms around the guest (x y z from it, Å)": "N -0.61 -2.02 1.28; N 2.25 -0.39 -1.35; Nb 0.37 2.81 -0.01; Nb -1.46 -0.36 -2.45; Nb -1.40 -0.46 2.53; Nb 1.24 1.14 -2.46; Nb 1.24 1.15 2.46; Nb -2.33 -1.88 -0.02; Nb 2.99 1.11 -0.04; Nb 1.23 -1.90 2.39; Nb 1.25 -1.87 -2.53; Nb 0.33 -3.42 -0.01"}, "the highest saddle, in r²SCAN": {"on a hop in which": "an atom of Nb moves 3.02 Å", "guest's nearest atoms' distances, Å": {"N": [2.38, 2.53], "Nb": [2.9, 2.95, 2.97, 2.99, 3.07, 3.08, 3.08, 3.08]}, "guest's Bader charge, e": -0.02, "guest's Bader volume, Å³": 18.9, "guest's moment, μB": 0.0, "relaxation volume, Å³": 2.8, "atoms around the guest (x y z from it, Å)": "N -1.31 -1.60 -1.18; N -1.20 1.70 1.44; Nb 2.37 1.67 0.16; Nb -0.24 -2.94 0.05; Nb 1.99 -0.90 -2.01; Nb 0.67 1.63 -2.42; Nb 0.61 -1.47 2.63; Nb 2.63 -1.54 0.41; Nb -1.98 0.01 -2.36; Nb 0.62 1.59 2.57; Nb -0.27 3.11 0.14; Nb -2.02 0.07 2.54; Nb -2.92 -1.45 0.12; Nb -2.90 1.60 0.13"}, "path": {"about": "Energies here are r²SCAN's with the quicker settings, over form A, which is the lowest with the final ones. These hops can be repeated without end, and each round advances the guest by 2.65 Å along [1 0 0] on average.", "forms": {"A": {"energy, eV": 0.0, "form": "The guest is on a site of Nb, 0.52 Å from its centre. Empty or shared sites: N (1.8 Å from the guest), Nb (2.6 Å from the guest). An atom of N (3.9 Å from the guest) lies off the sites, 2.13 Å from an atom of Nb."}, "B": {"energy, eV": 0.47, "form": "The guest is on a site of Nb, 0.17 Å from its centre. Empty or shared sites: N (2.0 Å from the guest), Nb (4.2 Å from the guest). An atom of N (4.0 Å from the guest) lies off the sites, 2.08 Å from an atom of Nb."}, "C": {"energy, eV": 0.45, "form": "The guest is on a site of Nb, 0.4 Å from its centre. Empty or shared sites: N (1.8 Å from the guest), Nb (2.8 Å from the guest). An atom of N (3.7 Å from the guest) lies off the sites, 2.09 Å from an atom of Nb."}, "D": {"energy, eV": 0.97, "form": "The guest is on a site of Nb, 0.08 Å from its centre. Empty site: Nb (3.0 Å from the guest)."}}, "hops": [{"from": "A", "to": "B", "in which": "an atom of Nb moves 2.9 Å and the guest moves 2.43 Å", "top, eV": 2.49}, {"from": "B", "to": "C", "in which": "an atom of Nb moves 3.02 Å", "top, eV": 3.53}, {"from": "C", "to": "D", "in which": "an atom of N moves 2.34 Å", "top, eV": 2.94}, {"from": "D", "to": "C", "in which": "an atom of N moves 2.34 Å", "top, eV": 2.94}, {"from": "C", "to": "B", "in which": "an atom of Nb moves 3.02 Å", "top, eV": 3.53}, {"from": "B", "to": "A", "in which": "an atom of Nb moves 2.9 Å and the guest moves 2.43 Å", "top, eV": 2.49}, {"from": "A", "to": "A", "in which": "an atom of Nb moves 3.29 Å and the guest moves 2.18 Å", "top, eV": 2.74}]}, "notes_on_the_results": {"doubts": ["The host's atoms are arranged otherwise in the lowest pair than round the lone vacancy. The other methods take r²SCAN's choice for each, which may itself make their binding energies differ."]}, "run_times": ["r²SCAN relaxation of the perfect supercell, in our DFT code (108 atoms): 61 s on 16 vCPUs (AMD EPYC).", "r²SCAN single points at the full cutoff, on the fine mesh with a search for lower electronic states, and on the coarse mesh, in our DFT code, 2 runs (107 to 108 atoms): 606 to 679 s each on 16 vCPUs (AMD EPYC).", "single points in PBEsol, RPBE, optB86b-vdW, in our DFT code, 2 runs (107 to 108 atoms): 134 to 146 s each on 8 vCPUs (AMD EPYC).", "relaxations of a reference crystal or molecule in each functional, in our DFT code, 8 runs (1 to 9 atoms): 7 to 87 s each on 8 vCPUs (AMD EPYC).", "a search for forms and paths with the learned potential PET-OMat-S 1.0, which only proposes structures (107 atoms): 871 s on 8 vCPUs (AMD EPYC).", "a stretch of the search for the lowest path, which is many r²SCAN relaxations and elastic bands, in our DFT code, 2 runs (107 atoms): 429 to 655 s each on one H100.", "a search for forms and paths with the learned potential PET-MAD-S 1.6, which only proposes structures (107 atoms): 3,088 s on 8 vCPUs (Intel Xeon).", "r²SCAN single points at the full cutoff, on the fine mesh with a search for lower electronic states, and on the coarse mesh, in our DFT code, 7 runs (107 to 108 atoms): 32 to 43 s each on one H100.", "single points in PBEsol, RPBE, optB86b-vdW, in our DFT code, 2 runs (107 to 108 atoms): 16 to 54 s each on one H100.", "a search for single sites' forms with the learned potential PET-OMat-S 1.0, which only proposes structures, 2 runs (107 to 108 atoms): 56 to 229 s each on 4 vCPUs (Intel Xeon).", "r²SCAN relaxations of one site, in our DFT code, 2 runs (107 to 108 atoms): 113 to 442 s each on 8 vCPUs (AMD EPYC, AMD EPYC 9755)."]}